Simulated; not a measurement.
{"formula": "C15H12AuNO2", "space_group": "P-1", "property": "Bader charges", "method": {"name": "r²SCAN+rVV10, with Bader's analysis of the density", "program": "our DFT code", "known_error": "In our tests on over 100 crystals, our DFT code's and VASP's mean charges of an element differed by 0.01 e in the median, and by about 0.3 e at most, in perchlorates, where our DFT code's match a calculation with all the electrons."}, "notes": ["Sites are numbered by element in the order of the structure's list, and are given only where an element's atoms differ by 0.05 e or more.", "A Bader charge is not an oxidation state: in a salt it's usually smaller, and in an alloy it also counts how the atoms share the space.", "Our own script averages the atoms' charges, and gives any maximum of the density on a bond between two like atoms of a non-metal or metalloid to those atoms.", "The values leave out spin–orbit coupling.", "The remaining notes are on the crystal's structure and ground state.", "In a crystal of molecules, the gap in r²SCAN+rVV10 was typically 35 to 45% narrower than by G₀W₀ in our tests."], "structure": {"cell": {"a": 5.975, "b": 6.816, "c": 15.655, "alpha": 97.02, "beta": 92.99, "gamma": 89.79}, "sites": [["N", "2i", 0.063, 0.2657, 0.3949], ["H", "2i", 0.1179, 0.186, 0.7484], ["H", "2i", 0.0742, 0.7945, 0.3926], ["H", "2i", 0.1347, 0.323, 0.2368], ["H", "2i", 0.1368, 0.7594, 0.8893], ["H", "2i", 0.2185, 0.0746, 0.0041], ["H", "2i", 0.2292, 0.3343, 0.0384], ["H", "2i", 0.3414, 0.8744, 0.5958], ["H", "2i", 0.3489, 0.4516, 0.7344], ["H", "2i", 0.3896, 0.0416, 0.2787], ["H", "2i", 0.4518, 0.2192, 0.9788], ["H", "2i", 0.4612, 0.5763, 0.1257], ["H", "2i", 0.5067, 0.9031, 0.8672], ["Au", "2i", 0.4212, 0.3203, 0.5488], ["C", "2i", 0.029, 0.7385, 0.7556], ["C", "2i", 0.0555, 0.7192, 0.0931], ["C", "2i", 0.0508, 0.7561, 0.2552], ["C", "2i", 0.0903, 0.7718, 0.6737], ["C", "2i", 0.1591, 0.6981, 0.1792], ["C", "2i", 0.1616, 0.7443, 0.3348], ["C", "2i", 0.1806, 0.7851, 0.8252], ["C", "2i", 0.2012, 0.292, 0.4503], ["C", "2i", 0.2725, 0.218, 0.988], ["C", "2i", 0.2997, 0.8489, 0.6602], ["C", "2i", 0.3762, 0.6224, 0.1843], ["C", "2i", 0.3894, 0.864, 0.8126], ["C", "2i", 0.3822, 0.6726, 0.3416], ["C", "2i", 0.4488, 0.8951, 0.7306], ["C", "2i", 0.4829, 0.608, 0.2639], ["O", "2i", 0.1662, 0.2542, 0.9068], ["O", "2i", 0.1605, 0.7146, 0.0281]], "relaxed_in": "r²SCAN+rVV10", "starting_structure": "a measured one from the Crystallography Open Database"}, "values": {"mean_charges_e": {"N": -1.56, "H": 0.07, "Au": 0.22, "C": 0.19, "O": -1.2}, "charges_of_unlike_sites_e": {"H1": 0.08, "H2": 0.03, "H3": 0.09, "H4": 0.11, "H5": 0.05, "H6": 0.06, "H7": 0.08, "H8": 0.05, "H9": 0.08, "H10": 0.09, "H11": 0.07, "H12": 0.05, "C1": -0.01, "C2": 1.61, "C3": -0.05, "C4": 0.39, "C5": -0.04, "C6": -0.05, "C7": -0.02, "C8": 0.95, "C9": 0.4, "C10": 0.0, "C11": -0.06, "C12": -0.02, "C13": -0.16, "C14": -0.01, "C15": -0.04, "O1": -1.15, "O2": -1.24}, "mean_basin_volumes_Å3": {"N": 17.8, "H": 6.3, "Au": 32.1, "C": 10.4, "O": 15.6}}, "ground_state": {"method": "r²SCAN+rVV10", "program": "our DFT code", "energy_above_hull_meV_per_atom": 263, "magnetic_order": "none"}, "notes_on_the_results": {"notes": ["The remaining notes are on the crystal's structure and ground state.", "Its volume ends 6% smaller than in the measured structure from which it began. The calculation leaves out thermal and zero-point expansion."]}, "run_times": {"this_property": ["Our DFT code, r²SCAN+rVV10 single point with Bader charges (62 atoms, 60 k-points): 36 s on 16 vCPUs (AMD EPYC)."]}}